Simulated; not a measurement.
{"formula": "Ag2CdGeTe2Se2", "space_group": "C2", "property": "lattice thermal conductivity", "of": {"temperature_K": 300}, "method": {"name": "the phonons' Boltzmann equation with three-phonon, four-phonon and isotope scattering, and wave-like tunnelling between branches, on forces from r²SCAN+rVV10", "program": "The DFT code, phono3py 4.13 and FourPhonon 1.3, with our own scripts for the force constants", "known_error": "In our tests near 300 K, some in PBEsol, crystals that were too anharmonic for this method or had imaginary modes came out at 0.3 to 4 times the measured value."}, "notes": ["Te and Se are ordered here on sites with like surroundings, over which a real sample may mix them at random. The conductivity is the ordered model's. Scattering by disorder is left out, so the disordered alloy's may be several times lower, above all where it mixes unlike masses.", "Wavevectors q are in the reciprocal axes of the conventional cell.", "The values leave out spin–orbit coupling.", "The remaining notes are on the crystal's structure and ground state.", "The ground state's two gaps alone don't show whether spin–orbit coupling has inverted the bands.", "r²SCAN+rVV10 puts Cu's and Ag's filled d levels too high, so such a compound's gap is typically 0.6 to 1.1 eV too narrow, and can close.", "With spin–orbit coupling a gap in r²SCAN+rVV10 is usually too narrow, unless the bands are inverted, so it needn't be nearer the real one than the gap without."], "caution": "Some of these results are doubtful; see the notes after them.", "structure": {"cell": {"a": 13.625, "b": 6.096, "c": 6.067, "beta": 115.02}, "sites": [["Ag", "4c", 0.2481, 0, 0.2837], ["Cd", "2a", 0, 0.5347, 0], ["Ge", "2b", 0, 0.0522, 0.5], ["Te", "4c", 0.1307, 0.7986, 0.8459], ["Se", "4c", 0.114, 0.2608, 0.3693]], "relaxed_in": "r²SCAN+rVV10", "starting_structure": "a calculated one from the Open Quantum Materials Database"}, "values": {"conductivity_W_per_m_K": null}, "ground_state": {"method": "r²SCAN+rVV10", "program": "dft", "energy_above_hull_meV_per_atom": 34, "magnetic_order": "none"}, "notes_on_the_results": {"notes": ["The conductivity isn't settled, since at 300 K the calculated widths of its phonons are on average 8.9% of their frequencies, and we trust this perturbation theory only up to 8%. The fitted force constants give no imaginary phonon.", "The solution itself came to 0.43 W/(m K), as a mean over directions. That and the figures below may be far off, and count as no values. In our tests, crystals that were too anharmonic mostly came out at 0.4 to 0.9 times their measured conductivities, but CuI at 4 times. The force constants were fitted to the forces in 178 randomly displaced supercells, with Born charges found by perturbation theory with r²SCAN.", "By direction, the solution came to 0.36 W/(m K) along a, 0.47 along b and 0.47 along c, and its principal values are 0.35, 0.47 and 0.47. The lowest lies 3° from the normal to b and c.", "The heat capacity is 1.40 MJ/(m³ K). In displacements as large as classical thermal motion's, the cubic forces are 24% of the harmonic ones. The strongest bonds set that figure, which says little of a loosely held atom. Over all the modes, most of which carry little heat, the phonons' widths are on average 8.9% of their frequencies. Four-phonon collisions make 33% of the scattering of those that carry the heat.", "Half of the heat is carried by phonons below 24 cm⁻¹, and nine tenths below 83, in a spectrum that reaches 268 and whose widest gap runs from 178 to 217. Half is carried by free paths of over 3.9 nm, in modes that hold 1.1% of the heat capacity. Half is carried by phonons that are faster than 1.4 km/s, and half by those that live longer than 2.9 ps. These medians follow whichever modes still carry the heat, so more scattering can raise them.", "By frequency, in steps of 10 cm⁻¹ from zero, the shares of the heat are 16, 28, 11, 7, 6, 7, 5, 9, 6 and 2%, with 4% above 100. By branch, counted from the lowest at each wavevector, the first 6 carry 18, 26, 11, 3, 4 and 6%, and the other 18 together 33%.", "These are the 8 modes with the largest shares of the heat on this mesh of 1,430 wavevectors, each with its number of equivalent wavevectors, its frequency, speed and lifetime, and their joint share: branch 2 at q = (0, 1/11, 1/13), ×4, 11 cm⁻¹, 2.0 km/s, 31 ps, 3.3%; branch 2 at q = (0, 1/11, 0), ×2, 9 cm⁻¹, 1.7 km/s, 58 ps, 2.7%; branch 3 at q = (0, 0, 1/13), ×2, 15 cm⁻¹, 3.1 km/s, 19 ps, 2.6%; branch 2 at q = (1/5, 1/11, −1/13), ×4, 10 cm⁻¹, 1.6 km/s, 28 ps, 2.0%; branch 1 at q = (0, 0, 1/13), ×2, 5 cm⁻¹, 1.6 km/s, 60 ps, 2.0%; branch 1 at q = (1/5, 0, −1/13), ×2, 6 cm⁻¹, 1.3 km/s, 64 ps, 1.7%; branch 1 at q = (1/5, 1/11, −1/13), ×4, 9 cm⁻¹, 1.2 km/s, 41 ps, 1.6%; branch 3 at q = (0, 1/11, 0), ×2, 15 cm⁻¹, 2.8 km/s, 13 ps, 1.6%. The modes nearest Γ also stand for the longer waves that the mesh misses, so their shares, and those of the lowest frequencies, depend on the mesh. The four-phonon rates are sampled at random, so the lifetime and share of a mode that is scattered mostly that way can be far off.", "It would be 43% higher without four-phonon scattering, 1% higher with one isotope of each element, and the same by relaxation times, which treat every collision as resisting the flow. Tunnelling between modes gives 30% of it, or 0.13 W/(m K), which is left out of the shares of the heat above. Our own correction for the longest sound waves, which phono3py's mesh samples poorly, gives 8% of the conductivity. In grains of 100 nm, whose walls scatter every phonon, it is 0.38 W/(m K), or 88% as much. Of the heat in those grains, tunnelling aside, half is carried below 34 cm⁻¹ and nine tenths below 86, and the lowest three branches carry 47%. With the bulk crystal's tunnelling, the conductivity within such a grain is 0.33 W/(m K) along a, 0.41 along b and 0.42 along c. Tunnelling isn't calculated again for the mean values without four-phonon scattering, with one isotope of each element and in grains, but is held at 0.13 W/(m K).", "By the fitted force constants, the lowest optical mode at Γ is 25 cm⁻¹, with 33% of its kinetic energy on Ag, 28% on Cd, 25% on Te and 11% on Se; and the lowest mode of the waves that double the cell, at q = (1, 0, 1/2), is 12 cm⁻¹, with 49% of its kinetic energy on Ag, 32% on Te and 14% on Cd. Under 40 cm⁻¹ the fit can be off by tens of cm⁻¹, and can hide a weak instability.", "At 300 K its phonons are strongly damped. Heat then also shifts their frequencies, which is left out, and can change the value by a third or more.", "A separate calculation of its harmonic spectrum, by frozen waves, found no imaginary mode at its own wavevectors."]}, "run_times": {"this_property": ["Drawing of randomly displaced supercells: 1 s on 4 vCPUs (AMD EPYC).", "r²SCAN+rVV10 single point, 182 runs: from 19 s (32 atoms, 16 k-points) to 85 s (40 atoms, 16 k-points) on 16 vCPUs, summing to 1.8 h.", "r²SCAN DFPT permittivity and Born charges with their ground state (8 atoms, 180 k-points, further k-points of its own for the field's response): 3.5 min on 16 vCPUs (AMD EPYC).", "phono3py and FourPhonon, phonon Boltzmann transport with three-phonon scattering and randomly sampled four-phonon processes, after a fit of force constants to given forces (8 atoms, 1,430 three-phonon q-points): 5.6 min on 16 vCPUs (AMD EPYC).", "Together these used 32 vCPU-hours."]}}